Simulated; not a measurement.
{"formula": "CoSb3", "space_group": "Im-3", "property": "a calculation that gave no result", "of": "a U for most anions' p and metals' d shells, and the gap", "method": {"name": "ACBN0, starting from the crystal as relaxed in r²SCAN", "program": "Octopus 16.4", "in_general": "ACBN0 gives most anions' p shells and most metals' filled or filling d shells a U, from their Hartree–Fock energy, self-consistently in PBEsol without spin–orbit coupling. Its orbitals aren't orthogonalised, which can change gaps by 1 eV. A magnet starts from its ground state's order, and its orbitals' states aren't searched. On 67 crystals, four magnetic, our tests missed measured gaps by 0.5 eV on average, and by up to 2.4. Our own scripts read the gaps from them."}, "notes": ["Its times may leave out other runs that it had begun."], "structure": {"cell": {"a": 9.056}, "sites": [["Co", "8c", 0.25, 0.25, 0.25], ["Sb", "24g", 0, 0.1586, 0.334]], "relaxed_in": "r²SCAN", "starting_structure": "a measured one from the Crystallography Open Database"}, "notes_on_the_results": {"notes": ["With ACBN0's U's the electrons did not reach self-consistency."]}, "run_times": {"this_calculation": ["Octopus, PBEsol ACBN0 self-consistent DFT+U ground state, with its SCF unconverged (16 atoms, 2×2×2 k-mesh, 46×46×46 real-space grid): 4.1 h on 16 vCPUs (AMD EPYC)."]}}